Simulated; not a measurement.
{"formula": "Ni2VGa", "space_group": "P4/mmm", "property": "electric field gradients and quadrupole couplings", "method": {"name": "r²SCAN", "program": "our DFT code", "known_error": "In our tests on 74 crystals, none a known magnet or with a U, 83 quadrupole couplings lay typically 10% from the measured ones, but small ones can be far off, and in four salts with nearly degenerate d orbitals Fe's Mössbauer splittings were mostly 1.6 to 3 times too large."}, "notes": ["The gradients are for atoms at rest. Vzz is the tensor's principal value of largest size. A coupling is the size of eQVzz/h, for the isotope's tabulated quadrupole moment Q (Stone, IAEA, INDC(NDS)-0833, 2021).", "The gradient at Ni is less sure than the known error says. In our repeats of gradients over 0.3 × 10²¹ V/m² that passed our other checks, our DFT code's and VASP's sizes differed by over a quarter at 17 of 48 sites of Ni and 12 of 44 of Ir, against 4% of all others.", "The gradients are those of the magnetic state, whose order, uneven filling of the orbitals or slight distortion can give a site a gradient or an asymmetry that the structure's symmetry forbids. Where it makes a site's atoms differ, the largest is given. An NQR line leaves out the hyperfine field of that order, which would split it.", "The remaining notes are on the crystal's structure and ground state.", "r²SCAN can give a metal moments that are too large, or that the real one lacks, and can choose the wrong order."], "caution": "Some of these results are doubtful; see the notes after them.", "values": {"sites": {"Ni": {"Vzz_1e21_V_per_m2": -2.2, "asymmetry": 0.0, "isotope": "61Ni", "quadrupole_coupling_size_MHz": 8.62, "highest_NQR_line_MHz": 4.31}, "V": {"Vzz_1e21_V_per_m2": 0.51, "asymmetry": 0.0, "isotope": "51V", "quadrupole_coupling_size_MHz": 0.642, "highest_NQR_line_MHz": 0.138}, "Ga": {"Vzz_1e21_V_per_m2": -1.65, "asymmetry": 0.0, "Vzz_axis": "along c", "isotope": "69Ga", "quadrupole_coupling_size_MHz": 6.82, "highest_NQR_line_MHz": 3.41}}}, "structure": {"cell": {"a": 2.703, "c": 6.59}, "sites": [["Ni", "2g", 0, 0, 0.2588], ["V", "1c", 0.5, 0.5, 0], ["Ga", "1d", 0.5, 0.5, 0.5]], "relaxed_in": "r²SCAN", "starting_structure": "a calculated one from the Alexandria database"}, "ground_state": {"method": "r²SCAN", "program": "our DFT code", "energy_above_hull_meV_per_atom": 55, "magnetic_order": "ferromagnetic"}, "notes_on_the_results": {"notes": ["By Löwdin's projections, Ga's p orbital along the axis of Vzz holds 1.00 electrons, and the two across it 0.82 each on average. These counts move charge from anions to cations, so they compare only between sites with like neighbours, and to about 0.03 electron. In our tests an imbalance of under 0.2 electron followed the gradient poorly.", "At Ni and V, a coarser mesh of k-points may change the gradient by up to a quarter, or by 0.04 × 10²¹ V/m² where it is small.", "The remaining notes are on the crystal's structure and ground state.", "Another structure of this formula, one built by analogy with a form of Ni₂MnGa, in space group I4/mmm, lies 44 meV per atom below the crystal.", "Another structure of this formula, a measured one (COD 1522462) in space group Fm-3m, lies 40 meV per atom below the crystal."]}, "run_times": {"this_property": ["Our DFT code, r²SCAN single point with electric field gradients, 2 runs (4 atoms, spin-polarised): 20 s (7,938 k-points) and 41 s (20,184 k-points) on 16 vCPUs (AMD EPYC).", "Our DFT code, r²SCAN single point (4 atoms, 4,332 k-points, spin-polarised): 2.2 min on 4 vCPUs (Intel Xeon).", "Together these used 25 vCPU-minutes."]}}